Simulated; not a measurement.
{"formula": "PrZnSbO", "space_group": "P4/nmm", "property": "effective masses", "method": {"name": "r²SCAN without spin–orbit coupling or phonons, as the bare bands' conductivity masses, averaged over each edge's carriers at 300 K", "program": "Our DFT code and BoltzTraP2 26.3.1", "known_error": "We have no test with 4f electrons in the core, and in our tests on two lead chalcogenides, of whose gaps spin–orbit coupling takes much, masses without it were about four times the measured ones or more."}, "notes": ["A carrier's mass is the harmonic mean over directions.", "The distance to the next band is the least at one k-point, among the states within 0.1 eV of the edge.", "Real 4f levels, which are left out, can lie within the gap, and then take the place of a band edge.", "The remaining notes are on the crystal's structure and ground state.", "Pr is calculated as trivalent, with its 4f electrons held in the core, so their moment and levels are left out. Its PAW file is pslibrary's, regenerated with an added f projector that was set by agreement with VASP.", "The ground state's band edges weren't searched for again with spin–orbit coupling, so its gap with that may be too wide. The ground state's two gaps alone don't show whether spin–orbit coupling has inverted the bands.", "With spin–orbit coupling a gap in r²SCAN is usually too narrow, unless the bands are inverted, so it needn't be nearer the real one than the gap without.", "The ground state's values with spin–orbit coupling are our DFT code's without it, plus the changes that VASP finds in r²SCAN, since our DFT code can't add it with our PAW files that hold 4f electrons in the core."], "caution": "Some of these results are doubtful; see the notes after them.", "values": {"electron_mass_mₑ": 0.19, "electron_masses_by_direction_mₑ": {"in the ab plane": 0.13, "along c": 2.1}, "electron_density_of_states_mass_mₑ": 0.31, "effective_density_of_conduction_states_at_300_K_per_cm3": 4.4e+18, "conduction_bottom_at": "Γ", "distance_to_the_next_conduction_band_eV": 1.03, "hole_mass_mₑ": 0.35, "hole_masses_by_direction_mₑ": {"in the ab plane": 0.25, "along c": 2.1}, "hole_density_of_states_mass_mₑ": 2.5, "effective_density_of_valence_states_at_300_K_per_cm3": 1e+20, "valence_top_at": "Γ", "distance_to_the_next_valence_band_eV": 0.0}, "structure": {"origin_choice": 2, "cell": {"a": 4.198, "c": 9.61}, "sites": [["Pr", "2c", 0.25, 0.25, 0.3811], ["Zn", "2a", 0.75, 0.25, 0], ["Sb", "2c", 0.25, 0.25, 0.821], ["O", "2b", 0.75, 0.25, 0.5]], "relaxed_in": "r²SCAN", "starting_structure": "a calculated one from the Materials Project"}, "ground_state": {"method": "r²SCAN", "program": "our DFT code", "energy_above_hull_meV_per_atom": 0, "magnetic_order_without_4f_moments": "none"}, "notes_on_the_results": {"notes": ["Spin–orbit coupling, which is left out, takes much of r²SCAN's gap, so the real masses may be far from these, and even several times lighter.", "Two bands meet at the valence top.", "Spin–orbit coupling, which is left out, may take much of so narrow a gap or invert it, which would make these masses false.", "The remaining notes are on the crystal's structure and ground state.", "Without spin–orbit coupling, a narrow gap in r²SCAN of a compound of Sb, Te, Hg or Tl can be too wide as well as too narrow."]}, "run_times": {"this_property": ["Our DFT code, r²SCAN single point with band energies, 3 runs (8 atoms, 128 k-points): from 8 s (bands at 1 k-point) to 15 s (bands at 122 k-points) on 4 vCPUs (AMD EPYC), summing to 32 s.", "Our DFT code, r²SCAN single point with band energies, 4 runs (8 atoms, 128 k-points): from 6 s to 12 s (both of those: bands at 320 k-points) on 16 vCPUs, summing to 32 s.", "BoltzTraP2, band interpolation and Boltzmann transport (8 atoms, 3 bands, 631 irreducible k-points): 15 s on 4 vCPUs (Intel Xeon).", "Together these used 12 vCPU-minutes."]}}